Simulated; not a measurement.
{"property": "core-level binding energies and their shifts (XPS)", "surface": "Si(100)-(2×1), with one OH and one H on each dimer, and every OH on the same side of the row", "species": "InCl3 (indium trichloride), adsorbed whole. Its In is bonded to 1 O of the surface. It accepts 1 hydrogen bond.", "structure_from": "r²SCAN+rVV10 in our DFT code relaxed it, after a search with a learned potential. It's the lowest structure found in which the adsorbate stays whole, and its reactions, which may lead lower, weren't searched for. In that functional it lies at -1.49 eV from the clean slab and the free adsorbate.", "series": ["Core levels after adsorption of the compounds MCl3 on Si(100)-(2×1), with one OH and one H on each dimer, and every OH on the same side of the row, changing the central atom M", "Core levels after adsorption of InCl3 on Si(100), changing how the surface is ended"], "slab": "The slab was cut from the bulk crystal, with 7 atomic layers and an H-capped back. The lowest 2 layers and their H are held. The best arrangements from annealing with the learned potential PET-MAD-S were at most 0.01 eV lower in DFT. Here its cell has 56 Si, 24 H, 4 O, In and 3 Cl in all, on 1.18 nm², which makes 0.85 of the added species per nm². The clean face is metastable, as a rearranged form of a slab of 84 atoms lies about 0.8 eV lower in r²SCAN+rVV10.", "definition": "A binding energy is the energy that takes one electron out of that atom's core shell, with the other electrons relaxed and the nuclei held, as in the main line of an X-ray photoelectron spectrum (XPS). It counts from the clean face's vacuum level, with the substrate's own lines held where they are on the clean face, as spectra are aligned in practice. A measured spectrum counts from the sample's Fermi level, and so lies several eV lower, so it's the distances between the lines here, the substrate's included, that compare with one. A shift is this line less the other, so that a positive one is a higher binding energy. Its initial-state part is the change in the depth of the shell's Kohn–Sham level without a hole, and its final-state part is the rest, which is negative where the hole is better screened. Satellites, multiplets and vibrations are left out.", "method": "Plane-wave PAW DFT in VASP 6.6.1, in r²SCAN, HSE06 and PBEsol, all on that one structure, with a cutoff of 450 eV, real-space projectors, Gaussian smearing of 0.05 eV, a shifted 2×2 mesh, and the Coulomb kernel cut off across the vacuum. The PAW files are Si_GW, H, O, In_d and Cl_GW. Each energy is the difference of two self-consistent total energies, with and without the hole (ΔSCF). The hole is spherical and has no spin, and the rest of the core is frozen. The runs have no spin. The electron leaves the slab. Our own classical correction turns the thin slab, with a hole in every cell, into a thick solid with one hole. It treats the hole as a charge in a layered dielectric (after Komsa and Pasquarello, Phys. Rev. Lett. 110, 095505, 2013), whose permittivity is the slab's own answer to a field in r²SCAN. With a hole the bands' fillings are held, with few or no empty bands, so VASP's warnings of too few bands and of their order are expected. The energy is minimised until a step gains under 3 meV, or for at most 16 steps (twice, if those still gain over 30), in PBEsol from the ground state's orbitals, and then in each other functional from the last one's. That aims at the state which grows out of the ground state, though where the hole pulls an empty level down, electrons can drift into it. HSE06 took one point of that mesh, plus r²SCAN's change from there to the whole mesh. Charges are Bader's, from critic2, and count the hole's own. They're only a rough guide to a shift, since a hole makes its atom's basin swell, and the border between two atoms of one element moves easily. So a species' gain of Bader electrons overstates what the hole draws from the slab, most of all where its atom is bonded to the surface. A bond here is a distance within about 0.4 Å of the sum of two covalent radii.", "scale": "The calculation gives only differences, so each functional is made to match one measured line of each element, which no shift depends on: In 3d5/2 at 443.9 eV from the Fermi level in indium (as given by the X-Ray Data Booklet), with HSE06 made to match r²SCAN on InMe3 gas instead; Cl 2p3/2 at 207.39 eV in HCl gas (as given by Beach, 1985); O 1s at 539.9 eV in H2O gas (as given by Ozaki et al., 2016); Si 2p3/2 at 107.1 eV in SiH4 gas (our estimate from the 107.3 eV that Ozaki et al., 2016 give for Si 2p, which we take for the doublet's centre). ", "known_errors": "Our lab check was on bare and ended faces of Si, Ge, diamond and SiC, small organic molecules on Si and Ge, and bare III–V faces. r²SCAN missed 31 measured shifts between two lines of one element in one sample by 0.12 eV on average, or 25% of their mean size (HSE06 by 0.12 eV and PBEsol by 0.14 eV), and by 0.6 at most, and had the right sign in 24 of the 25 of 0.2 eV or more. It missed 6 distances between lines of unlike elements by 0.17 eV on average, or 0.06% (HSE06 by 0.16 eV and PBEsol by 0.24 eV), and by 0.3 at most. In a change of those from one species or surface to another it missed by 0.23 eV, or 25% of the changes' mean size. That met our own marks. It had no case like this one, with such a species on this sort of substrate, so these values' errors may be larger. The scale of In is set in a metallic crystal, and carries over to other materials less well. On such scales r²SCAN's binding energies of gases were off from measurements by -0.1 to +0.1 eV for Sn, -1.2 to -0.3 eV for Ti, -1.1 to -0.3 eV for Cr, +0.3 to +0.4 eV for Fe and +0.2 to +0.9 eV for Co (at most 0.3%), and no other element was tested. A distance between such a line and another element's has that error too, and shifts between like compounds should be surer. On the molecules by which we chose the PAW files, r²SCAN's shifts differed on average from those of all-electron PySCF, whose whole core relaxes, by 0.04 eV for In (2%; 3 molecules; 0.08 eV in the final-state part alone), 0.09 eV for Cl (3%; 7 molecules; 0.03 eV in the final-state part alone), 0.03 eV for O (2%; 8 molecules; 0.05 eV in the final-state part alone) and 0.18 eV for Si (7%; 6 molecules; 0.11 eV in the final-state part alone). In tests on a few insulators and semiconductors, a line moved by 0.03 eV on average and 0.16 at most with the holes twice as far apart, at the same coverage (21 holes, in PBEsol); by 0.03 eV on average and 0.10 at most with a thicker slab (9 holes, in PBEsol); by 0.01 eV on average and 0.08 at most with a finer k-mesh (15 holes, in PBEsol); by 0.03 eV on average and 0.13 at most with a cutoff of 600 eV and exact projectors (9 holes, in r²SCAN). No shift of a surface species from a free molecule was checked against measurements, and such a one also has the error of the face's vacuum level. The lines are for this coverage, and include the field of the species in the other cells. In three PBEsol tests outside metals, a quarter of the coverage moved a line by 0.14 to 0.37 eV, or 14 to 27% of the species' change to the vacuum level. A line also depends on its structure: bonds 0.02 Å shorter moved one molecule's Hf 4f by 0.22 eV.", "substrate": {"about": "Its own lines are of a hole on one atom near the clean slab's middle, which is only 6 Å under its outermost atoms, moved by their initial-state shifts to the mean of that element's atoms there.", "binding_energy_eV": {"Si 2p3/2": {"r²SCAN": 103.57, "HSE06": 103.68, "PBEsol": 103.71}}, "standard_deviation_of_those_atoms'_levels_in_r²SCAN_eV": {"Si": 0.15}, "electronic_permittivity_in_the_slab's_middle_in_r²SCAN": 11.3, "change_of_the_vacuum_level_from_the_clean_face's_in_r²SCAN_eV": 0.78}, "lines": [{"line": "In 3d5/2", "atom": "In1", "which_is": "In in InCl3, bonded to 3 Cl, and to O of the surface", "atoms_like_it_with_itself": 1, "bond_lengths_ang": {"Cl": [2.32, 2.33, 2.36], "surface O": [2.17]}, "height_over_the_clean_face's_outermost_heavy_atom_ang": 1.7, "doubt": "Its energy was slow to settle, probably as electrons drifted into a level that the hole pulls down. So every functional's value may include some or all of that transfer, and a measured line may be split, or lie higher. ", "binding_energy_eV": {"r²SCAN": 450.45, "HSE06": 450.52, "PBEsol": 450.27}, "shifts": [{"from": "free InCl3's In bonded to 3 Cl", "eV": {"r²SCAN": -2.85, "HSE06": -2.81, "PBEsol": -2.89}, "initial-state_part_in_r²SCAN_eV": -1.35, "final-state_part_in_r²SCAN_eV": -1.5}], "in_r²SCAN": {"bader_charge_without_and_with_the_hole_e": [1.68, 2.04], "species'_gain_of_bader_electrons_with_the_hole": 0.24, "correction_for_the_hole's_images_already_included_eV": 3.07}}, {"line": "Cl 2p3/2", "atom": "Cl2", "which_is": "Cl in InCl3, bonded to In", "atoms_like_it_with_itself": 3, "bond_lengths_ang": {"In": [2.32]}, "height_over_the_clean_face's_outermost_heavy_atom_ang": 3.2, "doubt": "Its energy was slow to settle, probably as electrons drifted into a level that the hole pulls down. So every functional's value may include some or all of that transfer, and a measured line may be split, or lie higher. ", "binding_energy_eV": {"r²SCAN": 203.71, "HSE06": 203.74, "PBEsol": 203.68}, "shifts": [{"from": "free InCl3's Cl bonded to In", "eV": {"r²SCAN": -2.21, "HSE06": -2.19, "PBEsol": -2.27}, "initial-state_part_in_r²SCAN_eV": -1.08, "final-state_part_in_r²SCAN_eV": -1.13}], "in_r²SCAN": {"bader_charge_without_and_with_the_hole_e": [-0.57, 0.12], "species'_gain_of_bader_electrons_with_the_hole": 0.17, "range_of_the_like_atoms'_initial-state_shifts_from_this_one_eV": [-0.04, 0.19], "correction_for_the_hole's_images_already_included_eV": 3.32}}, {"line": "O 1s", "atom": "O3", "which_is": "surface O bonded to H and Si, and to In of the species", "atoms_like_it_with_itself": 1, "bond_lengths_ang": {"H": [0.99], "Si": [1.73], "species In": [2.17]}, "hydrogen_bonds": ["donated to O, 1.84 Å from the H"], "height_over_the_clean_face's_outermost_heavy_atom_ang": -0.1, "binding_energy_eV": {"r²SCAN": 537.32, "HSE06": 537.3, "PBEsol": 537.22}, "in_r²SCAN": {"bader_charge_without_and_with_the_hole_e": [-1.47, -0.92], "correction_for_the_hole's_images_already_included_eV": 2.76}}], "agreement_of_the_functionals": {"shifts_whose_sign_they_agree_on": 2, "shifts_whose_sign_they_disagree_on": 0, "their_mean_span": "0.08 eV, or 3% of the shifts' mean size"}, "clean_face's_top_atoms'_binding_energies_in_r²SCAN_eV": ["O bonded to H and Si, 0.0 Å deep: 536.60"], "structure": {"about": "In Å, with z along the outward normal. The atoms with lines are numbered, and the rest of the species and the slab's nearest atoms follow.", "cell_ang": [[10.872, 0.0, 0.0], [0.0, 10.872, 0.0], [0.0, 0.0, 24.0]], "atoms": ["In1 0.00 0.00 0.00", "Cl2 1.10 1.38 1.50", "O3 1.13 0.54 -1.77", "Cl 0.43 -2.32 -0.02", "Cl -2.19 0.37 -0.70", "H 1.78 1.27 -1.63", "Si 1.31 -0.21 -3.32", "H -1.64 -2.71 -0.98", "O 3.11 2.54 -1.79", "H -4.94 0.36 -1.83", "H -2.11 3.17 -1.83", "Si 2.18 1.52 -4.63", "O -2.24 -2.94 -1.70", "H 0.58 -5.11 -1.84", "H 3.33 -2.27 -1.83", "Si 2.96 -1.97 -3.24", "H 3.59 2.87 -1.03", "Si -0.61 -1.17 -4.33"]}, "run_times": ["the ground state of a slab in VASP, in PBEsol and then r²SCAN, with its answer to a field (88 atoms): 488 s on 16 vCPUs (AMD EPYC).", "the ground state of a slab in VASP, in PBEsol and then r²SCAN and then HSE06 (88 atoms): 607 s on 16 vCPUs (Intel Xeon).", "a core hole of a slab in VASP, in PBEsol and then r²SCAN, 3 runs (88 atoms): 281 to 447 s each on 16 vCPUs (AMD EPYC, Intel Xeon).", "a core hole of a slab in VASP, in PBEsol and then r²SCAN and then HSE06, 3 runs (88 atoms): 339 to 494 s each on 16 vCPUs (AMD EPYC)."]}